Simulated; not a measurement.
{"formula": "Na4Mg(SCN)6", "space_group": "P-31c", "property": "large polarons", "method": {"name": "r²SCAN, by Fröhlich's model and Feynman's solution of it, from the band masses, the Born charges and the vibrations at Γ", "program": "dft", "known_error": "In our tests on six simple semiconductors and halides, the electrons' coupling lay within 20% of the value that follows from measurements in five (listed by Devreese, arXiv:cond-mat/0004497) and was half of it in CuCl (whose measured phonon we took from memory), and holes, edges of d or f bands and compounds of Pb, Bi or Po weren't tested."}, "notes": ["Masses are in electron masses, at the polar phonons' energy from each band edge, and α is the Fröhlich coupling. The model leaves out short-range forces, which can trap a carrier whatever its α.", "Here k is in the reciprocal vectors of the cell that is given.", "The remaining notes are on the crystal's structure and ground state.", "The gap in r²SCAN is typically 20 to 30% too narrow, by our tests."], "caution": "Some of these results are doubtful; see the notes after them.", "structure": {"cell": {"a": 8.609, "c": 13.839}, "sites": [["Na", "2b", 0, 0, 0], ["Na", "2c", "1/3", "2/3", 0.25], ["Na", "4f", "1/3", "2/3", 0.5252], ["Mg", "2d", "2/3", "1/3", 0.25], ["C", "12i", 0.0036, 0.3438, 0.1356], ["N", "12i", 0.1309, 0.4695, 0.6565], ["S", "12i", 0.1608, 0.3529, 0.3918]], "relaxed_in": "r²SCAN", "starting_structure": "a measured one from the Crystallography Open Database"}, "values": {"electron_frohlich_coupling": null, "electron_polaron_binding_meV": null, "electron_polaron_mass_m_e": null, "hole_frohlich_coupling": null, "hole_polaron_binding_meV": null, "hole_polaron_mass_m_e": null, "mean_longitudinal_polar_phonon_meV": 29}, "ground_state": {"method": "r²SCAN", "program": "dft", "energy_above_hull_meV_per_atom": 93, "magnetic_order": "none"}, "notes_on_the_results": {"notes": ["ε∞ is 2.73 and ε₀ is 5.42, and 1/ε∞ − 1/ε₀, as a mean over directions, is 0.182. The longitudinal polar modes that screen most lie between 13 and 46 meV. One mean stands for them only roughly.", "Electrons, at Γ: the conductivity mass is 1.2, and α uses ⟨√m⟩² = 1.0. Summed over the polar modes, α is 4.24, and with a mean phonon of 29 meV the length √(ħ/2mω) is 11.3 Å. The polaron is bound by 130 meV, and its mass is 3.3. None of these numbers for the electrons counts as a value, since in r²SCAN another valley at a point near k = (0.67, −0.33, 0.37), or a flat stretch of the band, lies within 0.05 eV of their edge, and the model leaves that out.", "Holes, at a point near k = (0.34, 0.31, 0.45): the conductivity mass is 0.75, and α uses ⟨√m⟩² = 12, over 3 bands. Summed over the polar modes, α is 14.57, and with a mean phonon of 29 meV the length √(ħ/2mω) is 3.3 Å. The polaron is bound by 727 meV, and its mass is 98. With the band's anisotropy, the coupling is taken to add to the polaron's mass as α = 10.31 would in a round band. The bands' mixing, which is left out, would make the polaron heavier. By direction and band, the masses run from about 2.8 to 50 or more, so one mass stands for them only roughly. The polaron's binding and mass are unsure, since so strongly coupled a carrier may well trap itself and hop, which a large polaron's model doesn't describe. None of these numbers for the holes counts as a value, since in some directions their band turns back short of the energy at which its mass is fitted, which can make the conductivity mass several times too light, and since in r²SCAN another valley at M, or a flat stretch of the band, lies within 0.05 eV of their edge, and the model leaves that out."]}, "run_times": {"this_property": ["r²SCAN DFPT Γ-point phonons, permittivity and Born charges with their ground state (46 atoms, 12 k-points, further k-points of its own for the field's response): 61 s on 16 vCPUs (AMD EPYC).", "r²SCAN single point with band energies, 5 runs (46 atoms, 12 k-points): from 8 s (bands at 18 k-points) to 2.1 min (bands at 197 k-points) on 16 vCPUs, summing to 3.1 min.", "r²SCAN single point with band energies (46 atoms, 12 k-points, bands at 1 k-point): 28 s on 4 vCPUs (Intel Xeon).", "Together these used 69 vCPU-minutes."]}}